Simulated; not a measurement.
{"material": "amorphous Si₃₁C₂₈H₂₆N₁₅ at 2.413 g/cm³", "family": "covalent amorphous films", "design": {"base": "C", "second": "H", "second_percent": 26, "third": "N", "third_percent": 15, "fourth": "Si", "fourth_percent": 31, "packing": 95}, "nominal_atomic_percent": {"C": 28.0, "H": 26.0, "N": 15.0, "Si": 31.0}, "method": "One cell of this glass, which learned potentials quenched from the melt and DFT then relaxed. One cell's values scatter about the glass's. Springs hindered gas molecules from forming while it was hot, and where there is Si they also hinder any O from bonding to C or H. The density is an input. So fast a quench leaves far more dangling bonds than a real film has, and the composition may really crystallise or unmix. VASP then calculated the cells in r²SCAN+rVV10 at one k-point, without spin. A cell counts as relaxed if no force is over 0.15 eV/Å. A learned potential proposes how the ions follow a strain or a field, and directions in which it slides are pinned. That can leave one cell's modulus a fifth too high. The moduli are Voigt's averages, an upper bound. Neighbours are counted within 0.4 Å of the sum of their covalent radii but not across four-membered rings, and their means are over the atoms other than hydrogen. The mean bond length averages each kind of bond's median, and leaves out bonds to hydrogen. The formation energy is from the elements' crystals and molecules, whose runs had their own cutoff and k-meshes, with no correction. The electrons' responses are plain r²SCAN's. The spectrum is of independent electrons on a finer mesh, with the empty bands raised by HSE06's shift. The index is at 633 nm, from ε∞ in a finite field, with that spectrum's dispersion. A defect's absorption can pull a cell's index below √ε∞.", "check_against_measurements": {"summary": "Against measurements on deposited films, at their measured densities, this method's mean error, and its root-mean-square error in a change, were: Young's modulus 15% high and 31% (9 cases, and 4 with no value); index 31% high and 76% (10 cases, and 7 with no value); dielectric constant κ 4% low and 23% (13 cases, and 1 with no value). Over amorphous materials of all sorts, they were 1% high and 2% for 50 bond lengths, and 1% high and 13% for 53 coordination numbers. The index did no better than predicting no change. No formation energy or thermal conductivity was compared.", "properties": {"Young's modulus": {"bar": "missed, with an error in a change of 31%, against a bar of 22% and 143% for predicting no change", "least_change_taken_as_resolved": "37%"}, "dielectric constant κ": {"bar": "missed, with an error in a change of 23%, against a bar of 15% and 40% for predicting no change", "least_change_taken_as_resolved": "27%"}, "mean bond length": {"bar": "missed, with an error in a change of 2.7% among films, against a bar of 2% and 22% for predicting no change", "least_change_taken_as_resolved": "4%"}, "mean coordination number": {"bar": "missed, with an error in a change of 13% (15% among films), against a bar of 10% and 69% for predicting no change", "least_change_taken_as_resolved": "17%"}}, "failed": {"refractive index": "an error in a change of 76%, against a bar of 3.5% and 18% for predicting no change"}}, "atoms_in_the_cell": {"C": 34, "H": 32, "N": 18, "Si": 38}, "density_g_per_cm3": 2.413, "youngs_modulus_gpa": 173.588, "mean_coordination": 3.756, "mean_bond_length_angstrom": 1.827, "formation_energy_ev_per_atom": -0.227, "pressure_gpa": 1.124, "static_dielectric_constant": 7.879, "refractive_index": 2.318, "bulk_modulus_gpa": 105.226, "shear_modulus_gpa": 70.849, "electronic_dielectric_constant": 4.85, "hse06_gap_between_levels_at_gamma_ev": 1.983, "failures": [], "structure_from_the_learned_potential": {"cubic_cell_side_angstrom": 10.659, "positions_angstrom": {"C": [[0.805, 8.065, 4.104], [10.173, 10.433, 5.608], [4.183, 0.946, 6.715], [4.079, 3.138, 0.905], [2.501, 3.344, 1.06], [9.503, 2.356, 5.421], [1.357, 4.033, 4.743], [4.778, 8.702, 3.697], [3.892, 5.013, 3.453], [4.876, 1.835, 4.048], [7.356, 6.744, 2.051], [1.686, 7.313, 9.502], [10.432, 3.264, 2.032], [0.978, 3.705, 7.657], [4.563, 4.624, 0.787], [5.132, 8.635, 5.009], [9.041, 2.619, 2.239], [7.93, 4.157, 9.96], [5.966, 9.417, 9.793], [3.79, 5.035, 8.363], [7.917, 7.671, 5.514], [10.101, 10.301, 2.612], [6.036, 6.424, 9.224], [8.195, 8.622, 4.309], [6.059, 1.599, 9.315], [1.865, 2.494, 4.781], [3.064, 2.235, 8.987], [6.397, 3.382, 7.21], [0.408, 3.72, 9.122], [7.102, 0.245, 6.423], [9.348, 3.634, 5.847], [5.589, 9.332, 2.568], [7.377, 9.663, 9.562], [1.552, 1.537, 3.585]], "H": [[9.485, 4.911, 3.926], [2.217, 0.669, 3.616], [6.52, 6.538, 1.383], [4.598, 4.186, 3.453], [3.886, 8.159, 3.375], [5.388, 10.219, 9.305], [8.375, 3.289, 2.794], [7.207, 6.865, 5.305], [3.402, 6.002, 8.084], [7.327, 6.041, 2.886], [0.6, 7.407, 9.522], [1.617, 8.769, 3.85], [7.767, 4.064, 0.377], [5.523, 1.039, 4.411], [10.381, 3.822, 1.092], [4.346, 0.023, 6.142], [4.479, 2.725, 1.827], [1.892, 6.286, 9.206], [0.397, 0.136, 2.773], [5.536, 2.665, 3.799], [5.487, 4.77, 1.352], [5.875, 10.353, 2.86], [0.767, 2.69, 7.287], [0.408, 4.746, 9.502], [1.587, 0.875, 7.095], [4.396, 1.486, 3.136], [7.473, 0.818, 0.839], [8.036, 9.278, 1.647], [9.416, 5.262, 1.166], [5.97, 6.359, 8.112], [4.524, 5.907, 3.448], [8.601, 2.499, 1.253]], "N": [[2.501, 10.086, 9.013], [4.048, 8.037, 7.847], [8.736, 7.055, 10.105], [9.096, 1.489, 9.529], [1.41, 8.739, 6.905], [3.929, 0.331, 0.532], [2.781, 6.609, 5.697], [1.694, 9.241, 1.003], [4.056, 8.11, 0.151], [3.673, 3.777, 6.156], [10.652, 6.31, 6.239], [10.25, 7.575, 1.66], [9.972, 9.585, 10.325], [9.493, 8.402, 7.818], [5.412, 6.051, 6.121], [8.337, 5.718, 7.639], [2.19, 6.552, 1.715], [1.098, 1.159, 0.12]], "Si": [[4.358, 7.345, 6.198], [4.922, 9.512, 0.769], [3.631, 2.189, 5.392], [3.074, 5.065, 1.772], [10.587, 9.675, 7.274], [1.256, 7.423, 5.767], [8.82, 0.931, 3.046], [7.307, 8.491, 2.669], [2.825, 3.669, 7.81], [2.927, 5.017, 5.0], [0.752, 6.793, 2.697], [6.404, 3.391, 9.125], [1.271, 2.225, 1.894], [9.115, 7.027, 6.791], [2.419, 7.725, 0.482], [5.983, 1.421, 7.304], [8.541, 0.775, 5.478], [1.69, 2.74, 10.107], [7.795, 5.905, 9.274], [0.349, 1.363, 5.033], [4.955, 5.003, 9.71], [8.837, 8.627, 9.412], [6.853, 9.258, 5.605], [9.956, 9.239, 4.158], [0.161, 4.616, 3.344], [5.071, 4.653, 6.896], [2.424, 8.51, 8.275], [9.232, 3.176, 9.068], [10.596, 9.2, 1.211], [2.347, 10.506, 0.038], [2.809, 0.758, 7.937], [8.951, 6.639, 1.087], [4.444, 1.778, 10.254], [0.228, 4.585, 6.175], [10.405, 0.359, 9.482], [8.163, 4.025, 7.133], [5.026, 7.92, 9.327], [7.568, 0.742, 9.979]]}}, "structure_relaxed_by_dft": {"cubic_cell_side_angstrom": 10.659, "positions_angstrom": {"C": [[0.79, 8.087, 4.107], [10.161, 10.474, 5.591], [4.17, 0.941, 6.706], [4.118, 3.128, 0.932], [2.531, 3.326, 1.094], [9.473, 2.392, 5.408], [1.35, 4.045, 4.754], [4.731, 8.674, 3.678], [3.904, 5.007, 3.477], [4.861, 1.797, 4.025], [7.364, 6.68, 2.044], [1.681, 7.3, 9.482], [10.444, 3.276, 2.04], [1.001, 3.742, 7.682], [4.579, 4.633, 0.811], [5.095, 8.63, 4.993], [9.048, 2.623, 2.161], [7.936, 4.176, 9.97], [5.953, 9.43, 9.83], [3.818, 5.05, 8.372], [7.896, 7.682, 5.503], [10.048, 10.298, 2.571], [6.045, 6.424, 9.227], [8.161, 8.655, 4.281], [6.081, 1.612, 9.326], [1.864, 2.492, 4.809], [3.1, 2.252, 8.991], [6.4, 3.387, 7.226], [0.438, 3.751, 9.151], [7.054, 0.294, 6.278], [9.35, 3.647, 5.886], [5.557, 9.279, 2.551], [7.411, 9.663, 9.692], [1.528, 1.501, 3.612]], "H": [[9.439, 4.913, 3.922], [2.209, 0.639, 3.654], [6.545, 6.488, 1.343], [4.598, 4.168, 3.476], [3.823, 8.144, 3.368], [5.379, 10.175, 9.249], [8.34, 3.315, 2.646], [7.213, 6.857, 5.258], [3.453, 6.029, 8.1], [7.316, 5.951, 2.862], [0.591, 7.365, 9.48], [1.589, 8.804, 3.839], [7.773, 4.141, 0.394], [5.485, 0.982, 4.4], [10.455, 3.872, 1.118], [4.336, 0.015, 6.134], [4.52, 2.727, 1.861], [1.938, 6.284, 9.175], [0.297, 0.199, 2.788], [5.551, 2.604, 3.765], [5.498, 4.808, 1.382], [5.85, 10.297, 2.848], [0.806, 2.725, 7.295], [0.447, 4.777, 9.55], [1.557, 0.923, 7.157], [4.355, 1.448, 3.121], [7.43, 0.605, 2.128], [8.018, 9.168, 1.582], [9.47, 5.244, 1.155], [5.957, 6.335, 8.12], [4.542, 5.902, 3.459], [8.678, 2.495, 1.139]], "N": [[2.505, 10.089, 9.008], [4.042, 8.035, 7.833], [8.772, 7.045, 10.109], [9.148, 1.507, 9.475], [1.398, 8.771, 6.901], [3.924, 0.337, 0.527], [2.762, 6.611, 5.709], [1.704, 9.233, 1.005], [4.038, 8.09, 0.132], [3.682, 3.777, 6.158], [10.64, 6.338, 6.234], [10.269, 7.568, 1.646], [10.046, 9.57, 10.292], [9.46, 8.426, 7.815], [5.405, 6.055, 6.107], [8.329, 5.74, 7.635], [2.194, 6.545, 1.727], [1.094, 1.141, 0.044]], "Si": [[4.348, 7.349, 6.187], [4.914, 9.493, 0.755], [3.638, 2.187, 5.382], [3.089, 5.064, 1.802], [10.559, 9.691, 7.248], [1.248, 7.45, 5.768], [8.686, 0.906, 2.88], [7.281, 8.437, 2.64], [2.846, 3.694, 7.827], [2.924, 5.025, 5.011], [0.752, 6.808, 2.71], [6.415, 3.4, 9.143], [1.286, 2.242, 1.953], [9.093, 7.048, 6.781], [2.403, 7.711, 0.469], [5.986, 1.429, 7.236], [8.495, 0.826, 5.319], [1.72, 2.744, 10.122], [7.806, 5.924, 9.276], [0.346, 1.397, 5.058], [4.966, 5.005, 9.734], [8.851, 8.632, 9.442], [6.826, 9.254, 5.568], [9.936, 9.267, 4.139], [0.136, 4.625, 3.377], [5.078, 4.66, 6.892], [2.419, 8.515, 8.269], [9.262, 3.228, 9.084], [10.601, 9.207, 1.209], [2.354, 10.495, 0.037], [2.813, 0.768, 7.943], [8.974, 6.614, 1.091], [4.463, 1.776, 10.267], [0.241, 4.614, 6.202], [10.462, 0.342, 9.47], [8.152, 4.048, 7.149], [5.034, 7.933, 9.316], [7.623, 0.705, 9.643]]}}, "run_times": ["melt and quenches on learned NEPs in LAMMPS, and an anneal on PET-MAD-S 1.6, 6 runs (121 to 123 atoms): 6,033 to 8,144 s each on 4 vCPUs (AMD EPYC).", "r²SCAN+rVV10 relaxation in VASP, 6 runs (121 to 123 atoms): 543 to 1,271 s each on 16 vCPUs (AMD EPYC, Intel Xeon).", "r²SCAN response to a field in VASP, 4 runs (121 to 122 atoms): 993 to 2,095 s each on 16 vCPUs (AMD EPYC, Intel Xeon).", "r²SCAN+rVV10 force constants in VASP, 4 runs (121 to 122 atoms): 370 to 840 s each on 16 vCPUs (AMD EPYC, Intel Xeon).", "r²SCAN+rVV10 elastic constants in VASP, 6 runs (121 to 123 atoms): 774 to 1,353 s each on 16 vCPUs (AMD EPYC, Intel Xeon).", "HSE06 levels in VASP, 4 runs (121 to 122 atoms): 110 to 237 s each on 16 vCPUs (AMD EPYC).", "r²SCAN optical spectrum in VASP, 4 runs (121 to 122 atoms): 387 to 707 s each on 16 vCPUs (AMD EPYC, Intel Xeon)."]}